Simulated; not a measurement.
{"formula": "Ca4S3Cl2", "space_group": "C2/m", "property": "relaxed structure and formation energy", "method": {"name": "r²SCAN+rVV10", "program": "dft"}, "notes": ["A learned potential took the relaxation's first steps, and DFT finished it. No distortion of lower symmetry was looked for, except any that an order of spins or orbitals brings, so the crystal may be unstable against one.", "The hull is built from a list of measured and predicted phases of these elements, in the same method. Most of those were relaxed by a learned potential and then loosely by DFT, which in a few left the potential's cell as it was.", "A label such as Ca1 counts that element's sites, in the structure's order.", "The formation energy is relative to fcc Ca, orthorhombic S₈ and Cl₂ molecules.", "Our list of phases has no other structure of this formula, so none was compared.", "The gap in r²SCAN+rVV10 is typically 20 to 30% too narrow, by our tests."], "structure": {"cell": {"a": 13.393, "b": 3.996, "c": 10.035, "beta": 121.57}, "sites": [["Ca", "4i", 0.2164, 0, 0.2911], ["Ca", "4i", 0.4005, 0, 0.1012], ["S", "2a", 0, 0, 0], ["S", "4i", 0.1954, 0, 0.8038], ["Cl", "4i", 0.3816, 0, 0.6134]], "relaxed_in": "r²SCAN+rVV10", "before_relaxation": {"source": "a calculated one from the Alexandria database", "space_group": "C2/m", "cell": {"a": 13.543, "b": 4.026, "c": 10.185, "beta": 121.57}, "sites": [["Ca", "4i", 0.2169, 0, 0.2895], ["Ca", "4i", 0.3999, 0, 0.1005], ["S", "2a", 0, 0, 0], ["S", "4i", 0.1971, 0, 0.8068], ["Cl", "4i", 0.3802, 0, 0.6148]]}}, "values": {"formation_energy_eV_per_atom": -2.539, "energy_above_hull_meV_per_atom": 54, "cohesive_energy_eV_per_atom": 4.84, "band_gap_eV": 3.34, "gap_is_direct": false, "least_direct_gap_eV": 3.57, "density_g_per_cm3": 2.38, "volume_Å3_per_atom": 25.42, "magnetic_order": "none", "dimensions_of_bonding": 3, "is_polar": false, "nearest_neighbours_Å": {"Ca–S": 2.73, "Ca–Cl": 2.8}, "neighbours": {"Ca1": "3 S (2 at 2.73 and 1 at 2.84 Å) and 3 Cl (1 at 2.80 and 2 at 2.82 Å) [CaS₃Cl₃ octahedron, angles 80 to 100°]", "Ca2": "5 S (3 at 2.80 and 2 at 2.87 Å) and 1 Cl at 2.82 Å [CaS₅Cl octahedron, angles 86 to 94°]", "S1": "6 Ca (2 at 2.84 and 4 at 2.87 Å)", "S2": "5 Ca (2 at 2.73 and 3 at 2.80 Å)", "Cl": "4 Ca (1 at 2.80 and 3 at 2.82 Å)"}, "shortest_distances_of_other_pairs_Å": {"Ca–Ca": 3.82}, "lowest_mixture_of_other_formulas": [{"formula": "CaS", "space_group": "Fm-3m", "share_of_atoms": 0.667, "formation_energy_eV_per_atom": -2.485, "structure_is_from": "the Materials Project"}, {"formula": "CaCl2", "space_group": "Pbca", "share_of_atoms": 0.333, "formation_energy_eV_per_atom": -2.808, "structure_is_by_analogy": true}], "energy_above_that_mixture_meV_per_atom": 54}, "notes_on_the_results": {"notes": ["Through its 3 S and 3 Cl, Ca1 shares edges with 9 Ca, and corners with 4 Ca (Ca–S/Cl–Ca 160 to 180°). Through its 5 S and 1 Cl, Ca2 shares edges with 10 Ca, and corners with 5 Ca (Ca–S/Cl–Ca 160 to 180°).", "The CaCl₂ in the mixture lies 10 meV per atom below a measured form, which is in space group Pnnm (COD 1011280).", "No moments survive from a start with parallel spins.", "The band gap is indirect, from Γ to the zone-boundary point k = (1, 0, 0). The least direct gap lies at the zone-boundary point k = (1, 0, 0). Here k is in the reciprocal axes of the conventional cell."], "on_the_method": {"known_error": "On compounds with a large volume per atom in our tests, it missed measured formation enthalpies by 0.06 eV per atom and volumes by 1.7% on average. Its competing phases and elements may have used any of our builds. Put on one zero, their energies agreed within 0.13 meV per atom in nine of ten, but about one magnetic run in fifty ended in another state."}}, "run_times": {"relaxation_and_ground_state": ["The learned potential PET-MAD, first guess at the structure, which DFT may not use (9 atoms): 15 s on 4 vCPUs (Intel Xeon).", "r²SCAN+rVV10 single point, 2 runs (9 atoms): 11 s (48 k-points, spin-polarised) and 15 s (180 k-points) on 4 vCPUs (Intel Xeon).", "r²SCAN+rVV10 relaxation (9 atoms, 48 k-points, 5 steps): 7 s on 16 vCPUs (Intel Xeon).", "r²SCAN+rVV10 single point with band energies (9 atoms, 48 k-points, bands at 89 k-points): 9 s on 16 vCPUs (Intel Xeon).", "r²SCAN+rVV10 single point with band energies (9 atoms, 48 k-points, bands at 10 k-points): 10 s on 4 vCPUs (Intel Xeon).", "Together these used 7.7 vCPU-minutes."]}}